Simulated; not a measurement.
{"formula": "Ta4Ni3S16", "space_group": "C2/m", "property": "vacancy", "of": {"defect": "Ta vacancy", "site": ["Ta", "4i", 0.2822, 0, 0.4136], "charge": 0}, "method": {"name": "r²SCAN+rVV10 supercell, relaxed in a fixed cell", "program": "dft", "known_error": "In 25 pure metals the vacancy's energy was 0.3 eV from the measured one on average and up to 1.1 eV off; no alloy or metallic compound was checked, and of magnetic compounds only two oxides, whose O vacancies were 0.3 and 0.9 eV too high."}, "notes": ["It is in a supercell of 69 atoms that repeats every 10.1 Å.", "In the compound the chemical potential of Ta is at most its element's, and wherever it is lower, the vacancy costs less by as much.", "An element's sites are numbered in the order in which the structure lists them.", "The values leave out spin–orbit coupling."], "caution": "Some of these results are doubtful; see the notes after them.", "structure": {"cell": {"a": 19.066, "b": 3.355, "c": 15.29, "beta": 118.48}, "sites": [["Ni", "2a", 0, 0, 0], ["Ni", "4i", 0.1631, 0, 0.7079], ["Ta", "4i", 0.2822, 0, 0.4136], ["Ta", "4i", 0.4196, 0, 0.1448], ["S", "4i", 0.0151, 0, 0.2619], ["S", "4i", 0.1129, 0, 0.5363], ["S", "4i", 0.1157, 0, 0.9907], ["S", "4i", 0.1831, 0, 0.8678], ["S", "4i", 0.2403, 0, 0.2451], ["S", "4i", 0.3163, 0, 0.6019], ["S", "4i", 0.4256, 0, 0.3131], ["S", "4i", 0.4592, 0, 0.8876]], "relaxed_in": "r²SCAN+rVV10", "starting_structure": "a guess, made by putting other elements into a known structure and scaling its cell"}, "values": {"formation_energy_with_its_atom_put_in_its_element_eV": 5.05, "the_same_with_no_atom_moved_eV": 7.2, "element_as": "bcc Ta (space group Im-3m)", "change_of_net_moment_muB": 0.0}, "ground_state": {"method": "r²SCAN+rVV10", "program": "dft", "energy_above_hull_meV_per_atom": 61, "magnetic_order": "none"}, "notes_on_the_results": {"notes": ["Another defect let the crystal relax to a form that is 6 meV per atom lower, so the crystal may be unstable, though in a metal so small a gain may come from the sampling of k-points.", "Of the sites that DFT relaxed, the cheapest is Ta1.", "Relaxing moves the nearest atoms: 6 S by between 0.75 Å inwards and 0.34 Å outwards. The distances that shorten by 0.4 Å or more, to under 3.6 Å, are 1 S–S from 3.59 to 2.07 Å, 1 Ta–Ta from 3.80 to 3.37 Å and 1 Ni–S from 4.08 to 3.46 Å.", "A learned potential (PET-OMat) gave DFT its first guess. It also pushed the atoms around this vacancy to look for other minima, and the lowest that it reached in that way led DFT to the form that counts. Such a search can miss a still lower one. Also relaxed: Ta1 from its first guess, 0.57 eV higher (its largest move is Ta's 0.47 Å and its shortest new contact is Ta–Ta at 3.37 Å). That comparison is only on the relaxation's coarser k-points. A further site was relaxed only with that potential, which can't rule out Ta2.", "The remaining notes are on the crystal's structure and ground state.", "The ground state's bands, in r²SCAN+rVV10, touch or overlap only slightly, and that functional can close a real gap."]}, "run_times": {"this_property": ["The learned potential PET-OMat, relaxations of a supercell with a vacancy (68 atoms, 2 defect positions): 44 s on 16 vCPUs (Intel Xeon).", "r²SCAN+rVV10 relaxation in a fixed cell, 6 runs (12 k-points): from 46 s (68 atoms, 7 steps) to 86 s (68 atoms, spin-polarised, 6 steps) on 16 vCPUs, summing to 6.7 min.", "r²SCAN+rVV10 single point, 11 runs: from 7 s (23 atoms, 36 k-points) to 4.0 min (69 atoms, 120 k-points) on 16 vCPUs, summing to 16 min.", "Together these used 6.3 vCPU-hours.", "Its runs, timed or not, include those on the perfect crystal, but not any shared ones behind its element's energy."]}}